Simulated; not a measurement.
{"formula": "NbCo2", "space_group": "P6_3/mmc", "property": "magnetic ground state among collinear orders", "method": {"name": "r²SCAN", "program": "dft", "known_error": "On metals of V to Ni other than oxides and halides in our tests, it told rightly whether a magnet has a net moment or is an antiferromagnet in 82 of 96, made strong magnets' net moments 14% too large on average, and gave moments to 13 of 22 that have no magnetic order."}, "notes": ["The moments are spins alone, and a site's is that within a sphere whose radius is about 0.4 of its atom's shortest bond.", "A label such as Co1 counts that element's sites, in the structure's order.", "Moments that are too large can reverse the polarisation's sign, as they do in iron.", "r²SCAN puts the magnetic metals Cr, Fe and Co too low in energy beside many of their compounds, so one that has been made can seem unstable, most of all where that element is among its competing phases.", "In our tests r²SCAN made most magnetic metals' net moments too large, a few by over half. A weak moment can be several times too large, and even a large one may not be real."], "caution": "Some of these results are doubtful; see the notes after them.", "values": {"magnetic_order": "ferromagnetic", "kind_of_order_is_decided_in_this_method": true, "net_moment_μB_per_formula_unit": 3.81, "magnetisation_T": 1.13, "site_moments_μB": {"Nb": 0.34, "Co1": 1.79, "Co2": 1.82}, "spin_polarisation_at_fermi_level_percent": -45, "list_of_orders": [{"order": "parallel spins", "energy_meV_per_magnetic_atom": 0}, {"order": "spins opposed in none of the Co2–Co2 pairs at 2.36 Å and 1/3 of the Co1–Co2 pairs at 2.42 Å", "energy_meV_per_magnetic_atom": 63}, {"order": "spins opposed in none of the Co2–Co2 pairs at 2.36 Å and all of the Co1–Co2 pairs at 2.42 Å", "energy_meV_per_magnetic_atom": 66}]}, "structure": {"cell": {"a": 4.792, "c": 7.901}, "sites": [["Nb", "4f", "1/3", "2/3", 0.0598], ["Co", "2a", 0, 0, 0], ["Co", "6h", 0.8309, 0.6618, 0.25]], "relaxed_in": "r²SCAN", "starting_structure": "a calculated one from the Materials Project"}, "ground_state": {"method": "r²SCAN", "program": "dft", "energy_above_hull_meV_per_atom": 17}, "notes_on_the_results": {"notes": ["By their coarse meshes of k-points, the list's energies can be several meV off.", "The polarisation is averaged over about 0.1 eV, and is negative since it favours the minority spin.", "This is the lowest state found from 12 collinear starts. The list's distances and energies, per Co, are from rougher runs with fewer k-points, on the structure relaxed from parallel spins. With the two compared states relaxed and with the full k-points, the best other state (spins opposed in 2/3 of the Co2–Co2 pairs at 2.36 Å and 1/3 of Co1–Co2 at 2.42 Å) lies 27 meV per Co higher. The list leaves out further states, from +66 up."]}}